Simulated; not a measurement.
{"film": "amorphous In–Ga–Zn oxide (In:Ga:Zn = 10:1:1)", "defect": "one added Cl", "series": "Added Cl atoms in amorphous In–Ga–Zn oxide (In:Ga:Zn = 10:1:1), from site to site", "method": "Plane-wave PAW DFT in our DFT code, at the one k-point (¼, ¼, ¼) and at the film's own fixed lattice. r²SCAN found the structures, with the middle of a smooth cutoff at 330 eV in the searches and then at 540 eV. HSE06, DD-PBE0 and HISS are single points at those structures, at 510 eV. DD-PBE0 has 1/ε∞ = 0.25 of exact exchange, by the film's calculated ε∞, and HISS is a double range-separated hybrid. An even number of electrons was relaxed without spin, and then tested for a lower magnetic state in r²SCAN, but not in the hybrids. \"HSE06, relaxed\" is no single point, but has each structure converged again in HSE06. At each charge DFT relaxed starting structures about the site. Where a first round of those gave a form of the wanted sort, with an even number of electrons, a learned potential proposed more. The lowest form of that sort was taken, which needn't be the lowest in the cell. Where hops were searched, it then settled, step by step, into any lower minimum that it reaches with its charge kept, either over less than 0.2 eV or, if that minimum is no hop away, by a way no higher than its lowest hop. The film wasn't annealed about it. Only the ion Cl⁻ was searched, between the film's atoms or in the place of an O that it pushes out. The first starts lay within about 3.5 Å of the chosen O, and were followed wherever they relaxed to. A formation energy has the Fermi level at the same method's conduction edge, counts Cl from ½Cl₂ at rest, and has Kumagai and Oba's correction for a charge's images. The edges are from a 2×2×2 mesh through Γ. Electrons that spread over more than a quarter of the atoms are the band's, and give no value. Atoms' charges and spins, lengths and harmonic wavenumbers are r²SCAN's, the last with all but the defect's own atoms held. A free energy adds the ideal gases, those atoms' modes and an O₂'s spin states, less the chosen O's three modes for each O of the film that those atoms include or replace, and no other change in the film's vibrations or edges. To see whether the glass itself had relaxed, each of r²SCAN's forms was undone and relaxed, which can miss a gain. A form one hop away wasn't, and may include one. It's the end of a hop that was recorded, and others may end lower. In, Ga and Zn count as bonded to O, F or N within 2.65, 2.35 and 2.5 Å, and to Cl within 0.35 more. Two anions are bonded within 2.1 Å, or 2.3 with Cl. A metal's count of O leaves out an added O₂. Its bond to O is broken or made if it passes that length by 0.15 Å on both sides. Coordinates are in Å from the middle of the defect's anions, or from the O that has most of a lone hole, as are a form's distances to the chosen site and to other forms. The film's change leaves out any atom that is added or taken out, with its bonds.", "film's_making": "The film is modelled by 7 cubic, periodic and stoichiometric cells of 177 atoms, with no surface and no hydrogen of their own. A learned potential cooled each from a melt, at 30 K/ps from 1,900 to 700 K, at no pressure. Most compositions were cooled more slowly, but those like this one then tend to crystallise. 1 more of this film's cells was dropped for beginning to crystallise. r²SCAN relaxed the cells to zero pressure, though a cube keeps a shear stress of about 1 GPa, and aged them: it put a vacancy (neutral, and +2) or a proton at each O, or a hydride beside each metal atom, relaxed, undid that and relaxed again, and kept any form that was over 0.04 eV lower with no O–O or metal–metal bond. A wider search can still find lower ones. A sputtered or ALD film isn't made so, and its structure may differ.", "known_errors": "At 30 sites of ten such defects in three compositions, r²SCAN's search was repeated with up to twice the starts and other random shakes. Of their 55 forms, 51 kept their energy within 0.05 eV. The other four differed by 0.3 to 0.5 eV (20 to 35% of r²SCAN's mean gap), two each way, so a search can miss a lower form. In cells four times as large, relaxed again in r²SCAN at the lower cutoff and with no new search, 55 formation energies moved by 0.13 eV, and 39 levels by 0.12 (root mean squares; both about 9% of that gap). Those of charged added O, of two holes and of two trapped electrons moved by up to 0.5. At the same structures, 16 r²SCAN levels differed in VASP by 0.04 eV, and 47 formation energies by 0.08 (root mean squares; 3 and 6% of that gap).", "lab_check": "No energy or level of this defect in an amorphous film was compared with a measurement, so those and their trends with composition are unchecked. In crystals, the enthalpies of making ZnCl₂, GaCl₃ and InCl₃ from their metals' oxides and Cl₂, with O₂ given off, were compared with measured ones, at 298 K and with r²SCAN's harmonic modes. HSE06's were 0.06 eV off for each Cl (a root mean square; 25% of these small enthalpies), within our bar of 0.2 eV, r²SCAN's 28%, DD-PBE0's 24% and HISS's 9%. HSE06's changes between metals were off by 12% of the measured changes, within our bar of 50%. None has dispersion, which would lower these open crystals, so errors may cancel there. HSE06's gap of amorphous InGaZnO₄ is 21% under measured ones, and DD-PBE0's and HISS's are 8 to 9% over.", "cell": {"atoms": "In60 Ga6 Zn6 O105", "side_Å": 13.36, "film's_density_g/cm³": 6.57}, "site": "cell 4, site 117, an O that was chosen at random, apart from its cell's others", "cell's_gap_eV": {"r²SCAN": 1.03, "HSE06": 2.08, "DD-PBE0": 2.76, "HISS": 2.98, "HSE06, relaxed": 2.14}, "calculated_static_permittivity_in_the_correction": 14.6, "charges": [{"charge": "−1", "starting_structures": "45", "it_is": "a chloride ion", "its_anions": [{"atom": "Cl", "its_metals_(and_how_many_O_each_has)": "In at 2.64 Å (5 O), In at 2.72 Å (5 O), In at 2.94 Å (6 O)", "Bader_charge_e": -0.7}], "from_the_chosen_site_Å": 6.0, "film's_change": {"furthest_move": "In by 1.03 Å", "move_over_0.5_Å": "1 In and 2 O", "bonds_broken": "2 In–O", "bonds_made": "2 In–O"}, "atoms_within_3.5_Å_xyz": "Cl 0.00 0.00 0.00; In -0.33 -2.62 -0.05; In 2.14 0.81 -1.47; O -2.05 1.32 -1.45; O 1.61 -2.23 0.79; In -2.92 0.20 0.27; O 1.46 1.51 2.26; In 2.07 -0.53 2.22; O -2.31 -1.97 -0.67; In -1.09 0.10 -2.96; O 1.30 2.79 -0.79; O 0.67 1.14 -2.92; Zn -0.29 1.23 2.99; O -2.15 0.86 2.29; O 3.25 -0.13 0.25; In -0.86 3.08 -1.03", "its_own_atoms'_wavenumbers_cm⁻¹": [233, 195, 142], "formation_energy_eV": {"r²SCAN": -0.76, "HSE06": -0.66, "DD-PBE0": -0.99, "HISS": -1.35, "HSE06, relaxed": -0.7}, "of_which_the_images'_correction_in_r²SCAN_eV": 0.07, "to_add_for_a_free_energy_eV": {"against": "1 bar of Cl₂", "100 °C": 0.34}}], "notes": ["At charge −1, this is the form into which it settled while its hops were searched, 0.02 eV under the first search's lowest in r²SCAN.", "At charge −1, the film doesn't go back once the defect is undone, but in r²SCAN stays 0.17 eV over where it began."], "note_on_the_runs": "A run of rough relaxations has up to four, with the time of all and the steps of the longest.", "run_times": ["rough r²SCAN relaxations of a search, in our DFT code, 14 runs (177 to 178 atoms): 104 to 1,214 s each on 4 vCPUs (AMD EPYC, Intel Xeon).", "relaxations with a learned potential, and not DFT (178 atoms): 8 s on one shared H100.", "r²SCAN relaxation and single point, in our DFT code, 3 runs (177 to 178 atoms): 190 to 653 s each on 8 vCPUs (AMD EPYC, Intel Xeon).", "single points in HSE06, DD-PBE0, HISS, with the search for lower states, in our DFT code, 2 runs (178 atoms): 43 to 72 s each on one H100.", "HSE06 relaxation and single point, in our DFT code, 2 runs (178 atoms): 28 to 30 s each on one H100.", "r²SCAN force constants by finite differences, in our DFT code, 3 runs (177 to 178 atoms): 221 to 668 s each on 8 vCPUs (AMD EPYC, Intel Xeon).", "the molecule Cl₂ in each method, with its modes, in our DFT code (2 atoms): 186 s on 8 vCPUs (Intel Xeon).", "rough r²SCAN relaxations of a search, in our DFT code (177 atoms): 9 s on one H200.", "r²SCAN relaxation and single point, in our DFT code (177 atoms): 12 s on one H200.", "single points in HSE06, DD-PBE0, HISS, with the search for lower states, in our DFT code (177 atoms): 42 s on one H200.", "HSE06 relaxation and single point, in our DFT code (177 atoms): 24 s on one H200.", "single points in r²SCAN, HSE06, DD-PBE0, HISS, with the search for lower states, in our DFT code (177 atoms): 141 s on one H200.", "single points in HSE06, with the search for lower states, in our DFT code (177 atoms): 43 s on one H200."]}